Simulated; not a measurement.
{"formula": "BaGe4O9", "space_group": "P321", "property": "point defect", "of": {"defect": "interstitial H"}, "method": {"name": "HSE06 supercell at one k-point, with the atoms held where r²SCAN left them after a search in PBEsol, and corrected for its size", "program": "VASP 6.6.1, with our DFT code for the band gap and the permittivities, and pydefect 0.10.1 for the correction", "known_error": "Hydrogen's levels were 0.09 eV from measured ones on average in eight semiconductors, though in wide gaps it came out deep where a shallow state is also seen."}, "notes": ["Charges from +1 to −1 were calculated, in a supercell of 84 atoms whose images lie 9.5 Å apart. There, at one mean-value k-point, away from Γ, VASP relaxed eleven defect structures with PBEsol, and then, with r²SCAN, the best at each charge that the defect held. A relaxation stops, often at its first step in the second functional, once it is predicted to gain under 4 meV more in the first or 8 meV in the second, and that gain is counted. One that runs out of steps may have up to 50 meV left. The size correction (after Kumagai and Oba) uses a static permittivity of 9.8 to 12.0 by axis.", "Only its likeliest places were calculated, so a lower one may have been missed. Only the nearest neighbours are listed, so longer bonds may be left out.", "The remaining notes are on the crystal's structure and ground state.", "The gap in r²SCAN is typically 20 to 30% too narrow, by our tests."], "caution": "Some of these results are doubtful; see the notes after them.", "values": {"host_band_gap_eV": 5.2, "stable_charges": null, "transition_levels": [{"charges": "+1/-1", "above_valence_band_eV": null, "below_conduction_band_eV": null}]}, "structure": {"cell": {"a": 11.649, "c": 4.755}, "sites": [["Ba", "3e", 0.332, 0, 0], ["Ge", "1a", 0, 0, 0], ["Ge", "2d", "1/3", "2/3", 0.1011], ["Ge", "3f", 0.821, 0, 0.5], ["Ge", "6g", 0.1498, 0.6625, 0.5916], ["O", "3f", 0.5179, 0, 0.5], ["O", "6g", 0.0636, 0.1519, 0.2352], ["O", "6g", 0.1115, 0.7868, 0.6916], ["O", "6g", 0.182, 0.5885, 0.8753], ["O", "6g", 0.2501, 0.5137, 0.3256]], "relaxed_in": "r²SCAN", "starting_structure": "a calculated one from the Materials Project"}, "ground_state": {"method": "r²SCAN", "program": "our DFT code", "energy_above_hull_meV_per_atom": 0, "magnetic_order": "none"}, "notes_on_the_results": {"notes": ["VASP then ran HSE06 on four of the defect's structures and on the perfect cell, with the atoms held. Those are the states that were stable in r²SCAN or might become so, and the hybrid hasn't tested any other charge. The valence-band top is the perfect cell's highest level, moved by r²SCAN's step from its k-point to the true top, and the gap of 5.2 eV is HSE06's by our DFT code.", "As the Fermi level rises through the gap, the defect's charge seems to go from +1 to −1. (+1/−1) isn't settled: at a charge of 0, the study in r²SCAN, with self-interaction taken out, traps its electron, and the hybrid binds it less than that study does, and by under 0.6 eV if at all, on a structure from that study. Whatever that state's energy, the charges +1 and −1 cross 4.46 eV above the valence-band top and 0.73 eV below the conduction-band bottom, so the donor level is at least that deep. The charge of −1 may not be stable at all, since the state at a charge of 0 may lie lower.", "Counting from the valence-band top, the study from r²SCAN's energies, in the same gap, has (+1/−1) at 4.34 eV.", "At a charge of +1, it has 1 O at 1.00 Å. At a charge of −1, it has 1 Ge at 1.60 Å.", "These further numbers aren't settled. A state at a charge of 0 isn't counted, since a carrier is bound less than in r²SCAN with its self-interaction taken out. If it is counted, then by HSE06's own states, at +1, 0 and −1, the metastable (+1/0) lies 0.22 eV below the conduction-band bottom.", "HSE06 often makes so wide a gap too narrow, by a few tenths of an eV or, in the widest, by over 2 eV, so levels may lie further from one edge or both than is given, and one just inside the true gap may be missed.", "The remaining notes are on the crystal's structure and ground state.", "The crystal's relaxation began in space group P3 with 42 atoms in the primitive cell, and ended within 0.03 Å of the higher symmetry of space group P321."]}, "run_times": {"this_property": ["Our DFT code, r²SCAN single point (42 atoms, 20 k-points): 30 s on 4 vCPUs (AMD EPYC).", "Our DFT code, r²SCAN single point (42 atoms, 81 k-points): 27 s on 16 vCPUs (AMD EPYC).", "Our DFT code, HSE06 single point with band energies (42 atoms, 16 k-points, bands at 2 k-points): 5.9 min on 16 vCPUs (AMD EPYC).", "Our DFT code, r²SCAN single point with band energies (42 atoms, 45 k-points, bands at 4 k-points): 21 s on 16 vCPUs (AMD EPYC).", "Our DFT code, r²SCAN DFPT Γ-point phonons, permittivity and Born charges with their ground state (42 atoms, 20 k-points, further k-points of its own for the field's response): 5.1 min on 16 vCPUs (AMD EPYC).", "pydefect, finite-size charge corrections, 19 runs: 2 to 3 s each on 4 vCPUs (AMD EPYC), summing to 43 s.", "Its runs, timed or not, include those on the perfect crystal, and the semilocal search for the defect's structures."]}}